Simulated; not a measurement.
{"formula": "Sr2OsO5(OH)", "space_group": "P1", "property": "altermagnetism and spin splitting", "method": {"name": "r²SCAN", "program": "dft", "known_error": "Its classing of a given order agreed with a second analysis for all 137 antiferromagnets in our tests, so it is as sure as the calculated order and structure."}, "notes": ["In the calculated order, spins are opposed in all of the Os–Os pairs at 5.18 Å and in none at 5.65 Å. The real crystal's pattern can be another.", "The values leave out spin–orbit coupling.", "The remaining notes are on the crystal's structure and ground state.", "The magnetic orders were compared without spin–orbit coupling, which is strong on Os, and can change which is lowest.", "r²SCAN can choose the wrong magnetic order, or give one to a crystal that really has none."], "caution": "The crystal's structure or ground state is in some doubt; see the notes after the results.", "values": {"is_altermagnet": false, "largest_spin_moment_within_a_sphere_μB": 0.36}, "structure": {"cell": {"a": 5.177, "b": 5.652, "c": 5.976, "alpha": 95.21, "beta": 116.13, "gamma": 115.63}, "sites": [["Sr", "1a", 0, 0, 0], ["Sr", "1a", 0.0096, 0.5623, 0.4792], ["Os", "1a", 0.5145, 0.2772, 0.7435], ["O", "1a", 0.0338, 0.5642, 0.0799], ["O", "1a", 0.0856, 0.0508, 0.4569], ["O", "1a", 0.451, 0.9866, 0.8947], ["O", "1a", 0.4656, 0.4467, 0.981], ["O", "1a", 0.5736, 0.5652, 0.5981], ["O", "1a", 0.7354, 0.181, 0.6321], ["H", "1a", 0.2128, 0.579, 0.0555]], "relaxed_in": "r²SCAN", "starting_structure": "a calculated one from the Alexandria database"}, "ground_state": {"method": "r²SCAN", "program": "dft", "energy_above_hull_meV_per_atom": 0, "magnetic_order": "antiferromagnetic"}, "notes_on_the_results": {"notes": ["It isn't an altermagnet, since a translation takes one spin's atoms to the other's, which makes the two spins' bands the same at every k-point. None of the orders that were searched is one.", "The remaining notes are on the crystal's structure and ground state.", "Without a U, the gap in r²SCAN of a compound with moments on an open d shell can be several times too narrow."]}}